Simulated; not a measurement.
{"formula": "PbCdNiO4", "space_group": "Imma", "property": "band gap", "method": {"name": "HSE06, without phonons or spin–orbit coupling, but for the values that name the coupling", "program": "dft", "known_error": "In our tests on 44 magnetic insulators of 3d metals, HSE06 missed the measured gap, mostly an edge of absorption, by 0.7 eV on average, and was usually too wide."}, "notes": ["Whether the gap is direct is judged in the zone of the magnetic cell, which is twice as large as the crystal's primitive cell and folds its bands.", "HSE06 can hold up moments and open a false gap in a compound that is really a metal, as many with one d electron or a mixed valence are.", "That is with the moments along c, and is only an estimate, since a magnet's band edges may be other states in the two methods.", "The remaining notes are on the crystal's structure and ground state.", "r²SCAN+U can choose the wrong magnetic order, or give one to a crystal that really has none."], "caution": "The crystal's structure or ground state is in some doubt; see the notes after the results.", "values": {"band_gap_eV": 1.23, "gap_type": "direct", "least_direct_gap_eV": 1.23, "band_gap_with_spin_orbit_eV": 1.24, "sizes_of_the_largest_moments_within_atomic_spheres_μB": {"Ni": 1.72}}, "structure": {"cell": {"a": 6.298, "b": 6.618, "c": 8.924}, "sites": [["Pb", "4a", 0, 0, 0], ["Cd", "4e", 0, 0.25, 0.6396], ["Ni", "4c", 0.25, 0.25, 0.25], ["O", "8h", 0, 0.0369, 0.2382], ["O", "8i", 0.2316, 0.25, 0.015]], "relaxed_in": "r²SCAN+U (U = 2.4 eV on Ni)", "starting_structure": "a calculated one from the Alexandria database"}, "ground_state": {"method": "r²SCAN+U", "program": "dft", "energy_above_hull_meV_per_atom": 3, "band_gap_eV": 0.32, "band_gap_with_spin_orbit_eV": 0.33, "magnetic_order": "antiferromagnetic"}, "notes_on_the_results": {"notes": ["The gap with spin–orbit coupling is HSE06's, plus the 0.01 eV that the coupling adds to the gap in r²SCAN+U on this structure.", "The coupling changes the ground state's gap by at most a third, and on average narrows its direct gaps by under a third of the least one, so the bands are taken not to be inverted by it.", "The remaining notes are on the crystal's structure and ground state.", "The ground state's band edges weren't searched for again with spin–orbit coupling, so its gap with that may be too wide."]}, "run_times": {"this_property": ["HSE06 single point with band energies (28 atoms, 24 k-points, bands at 4 k-points, spin-polarised): 1.7 min on 16 vCPUs (Intel Xeon)."]}}